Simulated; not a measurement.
{"formula": "BaEu2CoO5", "space_group": "Immm", "property": "magnetic ground state among collinear orders", "method": {"name": "r²SCAN+U (U = 2.3 eV on Co)", "program": "dft", "known_error": "On oxides and halides with a U in our tests, it told rightly whether a magnet has a net moment or is an antiferromagnet in 158 of 184, missed measured ordered moments by 0.3 μB on average, and gave an order to 10 of 11 that really have none. Its competing phases and elements may have used one too. Put on one zero, their energies agreed within 0.13 meV per atom in nine of ten, but about one magnetic run in fifty ended in another state."}, "notes": ["The moments are spins alone, and a site's is that within a sphere whose radius is about 0.4 of its atom's shortest bond.", "The polarisation is averaged over about 0.1 eV.", "r²SCAN can make the volume of a compound of divalent Eu 5% too small. It also binds trivalent Eu too weakly, by about 0.6 eV for each Eu atom beyond its usual error, in our test against measurement."], "caution": "Some of these results are doubtful; see the notes after them.", "values": {"magnetic_order": "ferromagnetic", "kind_of_order_is_decided_in_this_method": false, "net_moment_μB_per_formula_unit": 15.0, "magnetisation_T": 1.35, "site_moments_μB": {"Eu": 6.08, "Co": 2.31}, "spin_polarisation_at_fermi_level_percent": 100, "whole_band_gap_of_the_insulating_spin_eV": 2.19, "list_of_orders": [{"order": "parallel spins", "energy_meV_per_magnetic_atom": 0}, {"order": "spins opposed in none of the Co–Co pairs at 3.78 Å, none at 5.89 Å, all at 6.78 Å, all of the Eu–Eu pairs at 3.65 Å and none at 6.85 Å", "energy_meV_per_magnetic_atom": 3.1}, {"order": "spins opposed in none of the Co–Co pairs at 3.78 Å, all at 5.89 Å, half at 6.78 Å, half of the Eu–Eu pairs at 3.65 Å and none at 6.85 Å", "energy_meV_per_magnetic_atom": 12.9}, {"order": "spins opposed in all of the Co–Co pairs at 3.78 Å, none at 5.89 Å, half at 6.78 Å, half of the Eu–Eu pairs at 3.65 Å and none at 6.85 Å", "energy_meV_per_magnetic_atom": 38}, {"order": "Co opposed to Eu", "energy_meV_per_magnetic_atom": 73}]}, "structure": {"cell": {"a": 3.778, "b": 5.888, "c": 11.607}, "sites": [["Ba", "2a", 0, 0, 0], ["Eu", "4j", 0.5, 0, 0.295], ["Co", "2c", 0.5, 0.5, 0], ["O", "2d", 0.5, 0, 0.5], ["O", "8l", 0, 0.2405, 0.3568]], "relaxed_in": "r²SCAN+U (U = 2.3 eV on Co)", "starting_structure": "a calculated one from the Materials Project"}, "ground_state": {"method": "r²SCAN+U", "program": "dft", "energy_above_hull_meV_per_atom": 0}, "notes_on_the_results": {"notes": ["By their coarse meshes of k-points, the list's energies can be several meV off.", "Its Eu has a moment of about 6 μB, which marks it as trivalent, or nearly so. The real trivalent ion has no moment in its ground state, since its orbital moment, which is left out here, cancels its spin. r²SCAN+U also puts its one empty majority-spin 4f level at or just above the Fermi level, which closes any real gap or makes it far too narrow.", "The magnetic order is undecided, since the lowest states are too close to rank with confidence. One of them has opposed spins and no net moment, and the values are for another. The pairs of Co spins that O bridges at over 140° are Co–O–Co at 3.78 Å (180°).", "This is the lowest state found from 12 collinear starts. The list's distances and energies, per Eu or Co atom, are from rougher runs with fewer k-points, on the structure relaxed from parallel spins. With the full k-points, and relaxed only where that promised a gain, the best other state lies 3.2 meV per Eu or Co atom higher. The list leaves out further states, from +13.7 up.", "The electrons with a U may settle in several states, and this is the lowest that a search found in this cell. A run that starts from free atoms' orbitals, with high parallel spins, ends instead in another metallic state. That lies 64 meV per atom above the lowest state that a search of the orbitals finds, with both on a starting guess that a learned potential had relaxed and DFT hadn't.", "It is a half-metal, with its gap in the minority spin. r²SCAN puts europium's filled 4f states too high, which often closes a gap, and then makes its magnetic order and spin polarisation unreliable. In that functional the crystal's electrons nearly fill whole bands, so the real one may well be a semiconductor."]}}